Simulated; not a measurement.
{"material": "IrGe4", "space_group": "P3_121 (152)", "method": "Plane-wave PAW DFT in our DFT code, on a perfect, fully ordered crystal, which may really be disordered, or stable only at another pressure or temperature. The main method, r²SCAN, relaxed it at 0 K within its space group, and searched its primitive cell for a lower electronic or magnetic state. Its Fermi surface is in r²SCAN, PBEsol, LAK (the meta-GGA of Lebeda, Aschebrock and Kümmel), HSE06 and r²SCAN with spin–orbit coupling, all from that structure and any moments, with no further search. Spin–orbit coupling is left out unless it's named. The interpolated bands were cut into sheets at a row of energies, for a thermal mean at 295 K, and Chambers's formula was summed over the electrons' semiclassical orbits on them, without magnetic breakdown. Except in any section on phonons, the scattering isn't calculated. Every state is assumed to have either the same mean free path λ or the same relaxation time, whose size then cancels from the weak-field Hall coefficient.", "definitions": "The Hall tensor R is that of E = (R B) × J, and is negative for electrons. Its mean is a third of its trace. The Hall density is 1/|eR|, from that mean, and counts the carriers only for a single round pocket. ρλ is the resistivity times an equal path, and its mean is that of the mean conductivity. The Hall mobility is the size of the mean R over the mean resistivity, so in an anisotropic metal it mixes directions. It's left out where the anisotropy is extreme, or puts it above the mobility for every choice of axes. The ballistic conductance is per area of the named plane. x lies along a, y in the plane of a and b, and z at right angles to both.", "tests": "Our tests, as shares of a Hall tensor's largest component (or of 0.5e-10 m³/C, if that is more), for assumed scattering: in the main method, finer meshes and sheets moved about 4,000 metals' tensors at 0 K by a median 0.3%, about one in 100 by over 10%, and the worst by 56%. Our own sum over the triangles stands in for the orbits where the usual sheets failed, where ρλ differs over tenfold between directions, or where the tensors at 0 and 295 K lie very far apart. In PBEsol, VASP with BoltzTraP2 repeated 131 cells of up to 8 atoms within a median 2.5% for equal paths and 5% for equal times, though a tenth were over about 20% off, and the worst 73%. The finer settings moved the mean transverse magnetoresistance at 100 T nm by a median 0.3% of itself and up to 20%, where it's over 0.001%. HSE06's k-mesh is twice as coarse as the others', and neither it nor the phonons' meshes were tested.", "lab_check": "Our Hall coefficients missed their lab check, which was fixed beforehand for equal paths. In 15 nonmagnetic compounds at room temperature, two of them silicides and none an aluminide, the main method's differed from the measured ones by a median 59%, with one sign wrong, and 5 of 14 elements' signs were wrong too. For equal times the compounds' differed by 57%, with no sign wrong. With the phonons' own scattering they differed by 39%, with no sign wrong, in the 14 that gave a value. Most of the measurements are of films or were read off figures, and three doubtful ones were left out. Other studies of three of our worst misses, which we looked for only afterwards, differ from those used by up to tenfold and lie nearer to ours, so these figures may overstate our errors up to twofold.", "series": ["The Ge–Ir system: Hall coefficients"], "doubts": ["Some of these results are doubtful; see the notes after them."], "with_the_phonons'_scattering": "Its phonons weren't calculated, so its stability is unchecked too.", "Hall_coefficient_at_295_K_for_assumed_scattering_1e-10_m3_C": {"r²SCAN": {"equal_mean_free_paths": {"field along a": 10.0, "field along c": 46.9, "mean": 22.3}, "equal_relaxation_times": {"field along a": 11.6, "field along c": 38.2, "mean": 20.5}}, "PBEsol": {"equal_mean_free_paths": {"field along a": 10.1, "field along c": 33.0, "mean": 17.7}, "equal_relaxation_times": {"field along a": 12.1, "field along c": 35.1, "mean": 19.8}}, "LAK": {"equal_mean_free_paths": {"field along a": 8.47, "field along c": 42.3, "mean": 19.7}, "equal_relaxation_times": {"field along a": 11.5, "field along c": 21.8, "mean": 15.0}}, "HSE06": {"equal_mean_free_paths": {"field along a": 6.89, "field along c": 46.1, "mean": 19.9}, "equal_relaxation_times": {"field along a": 11.7, "field along c": 35.8, "mean": 19.7}}, "r²SCAN with spin–orbit coupling": {"equal_mean_free_paths": {"field along a": 5.61, "field along c": 46.9, "mean": 19.4}, "equal_relaxation_times": {"field along a": 9.81, "field along c": 43.0, "mean": 20.9}}}, "its_mean_for_equal_paths": {"sign": "All 5 methods with a value have it positive, though they share that assumption.", "range_across_methods_1e-10_m3_C": 4.6, "as_percent_of_their_mean_size": 23.0}, "from_that_mean": {"r²SCAN": {"sign": "as of holes", "Hall_density_1e22_per_cm3": 0.28, "Hall_density_per_atom": 0.049, "Hall_mobility_for_each_nm_of_path_cm2_V_s": 5.23}, "PBEsol": {"sign": "as of holes", "Hall_density_1e22_per_cm3": 0.352, "Hall_density_per_atom": 0.0617, "Hall_mobility_for_each_nm_of_path_cm2_V_s": 4.82}, "LAK": {"sign": "as of holes", "Hall_density_1e22_per_cm3": 0.316, "Hall_density_per_atom": 0.0554}, "HSE06": {"sign": "as of holes", "Hall_density_1e22_per_cm3": 0.313, "Hall_density_per_atom": 0.0548}, "r²SCAN with spin–orbit coupling": {"sign": "as of holes", "Hall_density_1e22_per_cm3": 0.322, "Hall_density_per_atom": 0.0564, "Hall_mobility_for_each_nm_of_path_cm2_V_s": 4.37}}, "by_band_in_r²SCAN_for_equal_paths": {"about": "The bands near the Fermi level, upwards in energy, but for those with next to no part. Two that a screw axis sticks together on a face of the zone count as one.", "bands": [{"percent_of_the_conductivity": 4.6, "part_of_the_mean_Hall_coefficient_1e-10_m3_C": 3.49}, {"percent_of_the_conductivity": 95.4, "part_of_the_mean_Hall_coefficient_1e-10_m3_C": 18.8}]}, "magnetoresistance": {"about": "The rise of the resistivity in a field, in % and to no finer than 0.001, for equal paths. It depends only on the field times the path. A mean is over fields and currents along x, y and z. These values have no lab check.", "transverse_mean": {"r²SCAN": {"100 T nm": 2.5, "1000 T nm": 100.0}, "PBEsol": {"100 T nm": 2.2, "1000 T nm": 88.0}, "LAK": {"100 T nm": 2.5, "1000 T nm": 110.0}, "HSE06": {"100 T nm": 2.7, "1000 T nm": 120.0}, "r²SCAN with spin–orbit coupling": {"100 T nm": 2.4, "1000 T nm": 96.0}}, "longitudinal_mean": {"r²SCAN": {"100 T nm": 1.4, "1000 T nm": 40.0}, "PBEsol": {"100 T nm": 1.3, "1000 T nm": 38.0}, "LAK": {"100 T nm": 1.3, "1000 T nm": 40.0}, "HSE06": {"100 T nm": 1.5, "1000 T nm": 45.0}, "r²SCAN with spin–orbit coupling": {"100 T nm": 1.3, "1000 T nm": 40.0}}, "in_r²SCAN_at_100_T_nm": {"field along x": {"current along x": 1.8, "current along y": 4.0, "current along z": 0.76}, "field along y": {"current along x": 4.0, "current along y": 1.8, "current along z": 0.76}, "field along z": {"current along x": 2.9, "current along y": 2.9, "current along z": 0.49}}}, "Fermi_surface": {"r²SCAN": {"rho_lambda_1e-16_ohm_m2": {"along a": 76.2, "along c": 22.7, "mean": 42.7}, "mean_speed_1e5_m_s": 3.6, "ballistic_conductance_1e15_S_m2": {"(0001)": 0.263, "(10-10)": 0.121, "(11-20)": 0.119, "(10-11)": 0.183}}, "PBEsol": {"rho_lambda_1e-16_ohm_m2": {"along a": 54.6, "along c": 22.2, "mean": 36.8}, "mean_speed_1e5_m_s": 3.45, "ballistic_conductance_1e15_S_m2": {"(0001)": 0.28, "(10-10)": 0.158, "(11-20)": 0.156, "(10-11)": 0.211}}, "LAK": {"rho_lambda_1e-16_ohm_m2": {"along a": 115.0, "along c": 23.3, "mean": 49.7}, "mean_speed_1e5_m_s": 3.8, "ballistic_conductance_1e15_S_m2": {"(0001)": 0.246, "(10-10)": 0.09, "(11-20)": 0.0884, "(10-11)": 0.158}}, "HSE06": {"rho_lambda_1e-16_ohm_m2": {"along a": 126.0, "along c": 23.4, "mean": 51.1}, "mean_speed_1e5_m_s": 4.23, "ballistic_conductance_1e15_S_m2": {"(0001)": 0.242, "(10-10)": 0.083, "(11-20)": 0.0815, "(10-11)": 0.154}}, "r²SCAN with spin–orbit coupling": {"rho_lambda_1e-16_ohm_m2": {"along a": 79.7, "along c": 23.5, "mean": 44.4}, "mean_speed_1e5_m_s": 3.56, "ballistic_conductance_1e15_S_m2": {"(0001)": 0.253, "(10-10)": 0.116, "(11-20)": 0.114, "(10-11)": 0.176}}}, "at_0_K": {"Hall_coefficient_1e-10_m3_C": {"r²SCAN": {"equal_mean_free_paths": {"field along a": 14.0, "field along c": 63.0, "mean": 30.3}, "equal_relaxation_times": {"field along a": 13.6, "field along c": 45.3, "mean": 24.2}}, "LAK": {"equal_mean_free_paths": {"field along a": 10.5, "field along c": 53.9, "mean": 24.9}, "equal_relaxation_times": {"field along a": 13.0, "field along c": 13.3, "mean": 13.1}}, "HSE06": {"equal_mean_free_paths": {"field along a": 6.66, "field along c": 53.0, "mean": 22.1}, "equal_relaxation_times": {"field along a": 11.9, "field along c": 36.3, "mean": 20.0}}, "r²SCAN with spin–orbit coupling": {"equal_mean_free_paths": {"field along a": 5.67, "field along c": 55.4, "mean": 22.2}, "equal_relaxation_times": {"field along a": 10.1, "field along c": 48.9, "mean": 23.1}}}, "largest_change_of_a_component_with_finer_meshes_and_sheets_in_r²SCAN": {"equal_mean_free_paths": {"1e-10_m3_C": 0.22, "percent_of_the_largest_component": 0.4}, "equal_relaxation_times": {"1e-10_m3_C": 0.17, "percent_of_the_largest_component": 0.4}}}, "copper_calculated_likewise": {"Hall_coefficient_at_295_K_1e-10_m3_C": {"with_the_phonons'_scattering": {"r²SCAN": -0.399, "PBEsol": -0.389, "RPBE": -0.477}, "equal_mean_free_paths": {"r²SCAN": -0.357, "PBEsol": -0.358, "LAK": -0.35, "HSE06": -0.375}, "equal_relaxation_times": {"r²SCAN": -0.452, "PBEsol": -0.453, "LAK": -0.444, "HSE06": -0.472}}, "transverse_magnetoresistance_at_100_T_nm_percent": {"r²SCAN": 0.027, "PBEsol": 0.027, "LAK": 0.027, "HSE06": 0.028}}, "structure_in_r²SCAN": {"conventional_cell": {"lengths_A": [6.2332, 6.2332, 7.8048], "angles_deg": [90.0, 90.0, 120.0]}, "primitive_vectors_A": [[6.2332, 0.0, 0.0], [-3.1166, 5.3981, 0.0], [0.0, 0.0, 7.8048]], "fractional_sites": [["Ir", 0.3173, 0.0, 0.3333], ["Ir", 0.0, 0.3173, 0.6667], ["Ir", 0.6827, 0.6827, 0.0], ["Ge", 0.0739, 0.0, 0.8333], ["Ge", 0.0, 0.0739, 0.1667], ["Ge", 0.9261, 0.9261, 0.5], ["Ge", 0.6156, 0.0, 0.8333], ["Ge", 0.0, 0.6156, 0.1667], ["Ge", 0.3844, 0.3844, 0.5], ["Ge", 0.2193, 0.481, 0.9501], ["Ge", 0.519, 0.7383, 0.2835], ["Ge", 0.2617, 0.7807, 0.6168], ["Ge", 0.481, 0.2193, 0.0499], ["Ge", 0.7383, 0.519, 0.7165], ["Ge", 0.7807, 0.2617, 0.3832]]}, "notes_on_the_results": {"doubts": ["In r²SCAN its ρλ differs 3.4-fold between directions, so a polycrystal's Hall coefficient can lie far from this mean."]}, "run_times": ["r²SCAN relaxation of the crystal, with a search for lower electronic states, in our DFT code (15 atoms): 211 s on 32 vCPUs (AMD EPYC).", "r²SCAN Fermi sheets at 295 K, with their orbits in a magnetic field, in our DFT code (15 atoms): 153 s on 16 vCPUs (AMD EPYC 9755).", "r²SCAN Fermi sheets at 0 K, with their orbits in a magnetic field, in our DFT code, 2 runs (15 atoms): 113 to 152 s each on 16 vCPUs (Intel Xeon).", "PBEsol Fermi sheets at 295 K, with their orbits in a magnetic field, in our DFT code (15 atoms): 117 s on 16 vCPUs (Intel Xeon).", "LAK Fermi sheets at 295 K, with their orbits in a magnetic field, in our DFT code (15 atoms): 70 s on 16 vCPUs (AMD EPYC).", "LAK Fermi sheets at 0 K, with their orbits in a magnetic field, in our DFT code (15 atoms): 42 s on 16 vCPUs (AMD EPYC).", "HSE06 Fermi sheets at 295 K, with their orbits in a magnetic field, in our DFT code (15 atoms): 441 s on 16 vCPUs (Intel Xeon).", "HSE06 Fermi sheets at 0 K, with their orbits in a magnetic field, in our DFT code (15 atoms): 242 s on 16 vCPUs (Intel Xeon).", "r²SCAN with spin–orbit coupling Fermi sheets at 295 K, with their orbits in a magnetic field, in our DFT code (15 atoms): 286 s on 16 vCPUs (AMD EPYC).", "r²SCAN with spin–orbit coupling Fermi sheets at 0 K, with their orbits in a magnetic field, in our DFT code (15 atoms): 158 s on 16 vCPUs (AMD EPYC)."]}